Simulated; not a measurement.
{"compound": "Si2I6", "formula": "I6Si2", "g_per_mol": 817.6, "smiles": "I[Si](I)(I)[Si](I)(I)I", "crystal": "The start is a measured structure (at 293 K, Jansen and Friede, 1996, doi:10.1107/S0108270196000820; COD 2004953). As it's used here, it's in Pnma and is made of molecules, with 4 I6Si2 in a primitive cell.", "method": "Plane-wave PAW DFT in VASP 6.6.1, at 520 eV, without spin–orbit coupling. rev-vdW-DF2 relaxed the crystal, with its cell and in its starting symmetry unless a mode at Γ proved clearly unstable, and the free molecule. r²SCAN-D4, r²SCAN+rVV10 and, in all but the dearest crystals, PBE0-D4 are single points on those structures. The compound is taken to stay this crystal and to evaporate whole: melting, other crystal forms, the loss of a ligand and decomposition weren't calculated, so a value doesn't show that it can be sublimed. Each molecule is in a cube that keeps it over 9 Å from its images, with a dipole correction. The crystal's k-mesh is 2×2×2 for its energies, in a primitive cell of 7.8×12.4×13.6 Å. PBE0's exact exchange is cut off at 7 Å in both phases. No larger or smaller molecule was tried in the vapour. Every method shares rev-vdW-DF2's harmonic vibrations. The crystal has no thermal expansion or disorder, which overstates the entropy of sublimation and the pressure. The gas is ideal, with one conformer and any mirror image. Above its melting point the real pressure is the liquid's, which is lower. The vibrations come from finite differences, of 0.015 Å in the gas and 0.015 Å in the crystal, in a cell of 64 atoms at one k-point, with Phonopy and no dipole–dipole correction. Imaginary modes count as real, and none as under 8 cm⁻¹. By our own approximation, each group that can turn has a weak further spring, so that its entropy tends to a free rotor's and doesn't grow without limit.", "known_errors": ["In a check against measurements, rev-vdW-DF2 met our marks for enthalpies and temperatures, but missed our mark for changes between like compounds. They're mostly halides, carbonyls, cyclopentadienyls and β-diketonates, with no amide or alkoxide. Some vibrations, single points and gases' shapes were redone after its first scores.", "On 69 measured crystals the enthalpy's mean error was 13% in rev-vdW-DF2, 13% in r²SCAN-D4, 19% in r²SCAN+rVV10 and 11% in PBE0-D4, with biases of +8%, +3%, +17% and +3%. Part of that is the measurements', as two of one compound differ by 13% on average, in the 39 that have several. In rev-vdW-DF2 the change between 92 like pairs was off by 14 kJ/mol (81% of its mean size), with the right sign in 40 of the 53 changes of 10 kJ/mol or more.", "On 29, the kelvins at which a measured pressure is reached were off by 8%, 12%, 8% and 12%, in that order of methods, and the pressures by a mean 1.0, 1.6, 1.0 and 1.7 powers of ten. For the 16 metal-organics, hypothetical packings included, log10 of the calculated pressure over the measured one averaged +1.2, +1.9, +0.1 and +2.4, and 9 M(acac)3's entropies of sublimation were 12 to 20% too high, which r²SCAN+rVV10's high enthalpies offset.", "Hypothetical packings were off by 24% in 25 enthalpies and 15% in 6 temperatures, in rev-vdW-DF2. The worst temperature, ZrBr4's, was off by -44%.", "A second DFT program, our DFT code, repeated 44 early crystals' static energies on the same structures. It differed by a mean 1.5% in r²SCAN+rVV10, but was always lower in rev-vdW-DF2: by 4 to 7% for compounds with carbon, and by up to 18% for halides.", "In small crystals, 680 eV (six tested) or finer grids (five) moved the static energies by 0.6% at most. Another 3 Å on the least vacuum and the mesh's least repeat (eleven) moved them by up to 0.3%, or 2% in SbI3. A larger cell for the vibrations moved six crystals' entropies by up to 1.6%, and their lowest optical modes by up to 7%, but in 39 whose first cell had forces of over 0.04 eV/Å it moved the entropy by up to 6%, and in 17 of those a low mode by 10 to 58%. ", "For a random 30 early molecules of over 35 atoms, a longer search of the gas's shapes, from another seed, gained at most 0.6 kJ/mol (0.3% of the static energy). "], "spin": {"net_unpaired_electrons": "0", "about": "No other spin of the crystal's own molecule was calculated."}, "sublimation": [{"change": "Si2I6, crystal → Si2I6, gas", "static_energy_kJ_per_mol": {"rev-vdW-DF2": 120.9, "r²SCAN-D4": 90.7, "r²SCAN+rVV10": 107.3, "PBE0-D4": 133.5, "range": "42.8 kJ/mol, 38% of their mean size"}, "enthalpy_at_298_K_kJ_per_mol": {"rev-vdW-DF2": 116.0, "r²SCAN-D4": 85.8, "r²SCAN+rVV10": 102.4, "PBE0-D4": 128.6, "range": "42.8 kJ/mol, 40% of their mean size"}, "entropy_at_298_K_and_1_bar_J_per_mol_K": 193, "zero_point_change_kJ_per_mol": -1.1}], "vapour_pressure_over_the_crystal": {"°C": [25, 150, 200, 250], "log10_Pa": {"rev-vdW-DF2": [-5.3, 0.7, 2.2, 3.4], "r²SCAN-D4": [0.0, 4.4, 5.5, 6.4], "r²SCAN+rVV10": [-2.9, 2.4, 3.7, 4.7], "PBE0-D4": [-7.5, -0.9, 0.8, 2.1], "range": [7.5, 5.3, 4.7, 4.3]}, "K_at_which_it_is_133_Pa_(1_Torr)": {"rev-vdW-DF2": 472, "r²SCAN-D4": 347, "r²SCAN+rVV10": 415, "PBE0-D4": 524, "range": "177 K, 40% of their mean size"}}, "parts_of_the_first_static_energy_kJ_per_mol": {"parting_the_rigid_molecules_in_rev-vdW-DF2": 121.8, "their_relaxing_in_the_gas_in_rev-vdW-DF2": -0.9, "the_D4_term_of_r²SCAN-D4": 61.1, "the_D4_term_of_PBE0-D4": 141.6}, "in_rev-vdW-DF2": {"mean_bonds_Å": {"measured": {"Si–I": 2.426, "Si–Si": 2.324}, "relaxed_crystal": {"Si–I": 2.464, "Si–Si": 2.345}, "gas": {"Si–I": 2.456, "Si–Si": 2.355}}, "crystal": {"density_g_per_cm3": 4.146, "short_contacts_between_molecules_Å": {"I···I": 4.08, "I···Si": 4.36}, "lowest_optical_modes_at_Γ_cm-1": "19 21 21 22 22 24 25 25 25 28 29 30", "space_group": "Pnma", "hall_symbol": "-P 2ac 2n", "cell_Å_and_degrees": [13.567, 12.375, 7.802, 90.0, 90.0, 90.0], "fractional_sites": "I 0.2480 0.9145 0.6151; I 0.9977 0.7500 0.7371; I 0.0029 0.9153 0.2309; I 0.2496 0.7500 0.0953; Si 0.1500 0.7500 0.5634; Si 0.1006 0.7500 0.2753"}, "gas": {"Si2I6": {"search": "The learned potential OrbMol-v2 relaxed 16 shaken starts, with any groups turned, and no other isomer tried. DFT relaxed the shape that it has in the crystal's start, and the potential's lowest. They ended within 0.3 kJ/mol.", "dipole_D": 0.0, "symmetry_within_0.3_Å": {"symmetry_number": 6}, "lowest_modes_cm-1": "16 31 31 51 51 52 69 69 91 91 109 147", "structure_Å": "I -2.070 1.197 1.874; I -2.068 -2.205 -0.307; I -1.661 1.373 -2.142; I 2.070 -1.197 -1.874; I 1.661 -1.373 2.142; I 2.068 2.205 0.307; Si -1.170 0.073 -0.116; Si 1.170 -0.073 0.116"}}}, "run_times": ["r²SCAN single point on a molecule, to choose its spin, in VASP (8 atoms): 40 s on 16 vCPUs (AMD EPYC).", "rev-vdW-DF2 relaxation of a crystal and its cell in VASP (32 atoms): 249 s on 16 vCPUs (AMD EPYC).", "rev-vdW-DF2 force constants of a crystal by finite differences in VASP (64 atoms): 2,619 s on 16 vCPUs (AMD EPYC).", "phonons and free energies from the force constants, in Phonopy (32 atoms): 3 s on 4 vCPUs (AMD EPYC).", "single points on a crystal, up to r²SCAN+rVV10, in VASP (32 atoms): 153 s on 16 vCPUs (Intel Xeon).", "single points on a crystal, up to PBE0, in VASP (32 atoms): 923 s on 16 vCPUs (Intel Xeon).", "rev-vdW-DF2 single point on a molecule in its crystal's shape, in VASP (8 atoms): 53 s on 16 vCPUs (Intel Xeon).", "a search of a molecule's shapes, with the learned potential OrbMol-v2 (8 atoms): 19 s on 8 vCPUs (Intel Xeon).", "rev-vdW-DF2 relaxation of a molecule in VASP, 2 runs (8 atoms): 82 to 175 s each on 16 vCPUs (AMD EPYC).", "rev-vdW-DF2 force constants of a molecule by finite differences in VASP (8 atoms): 360 s on 16 vCPUs (AMD EPYC).", "single points on a molecule, up to r²SCAN+rVV10, in VASP (8 atoms): 176 s on 16 vCPUs (AMD EPYC).", "single points on a molecule, up to PBE0, in VASP (8 atoms): 68 s on 16 vCPUs (Intel Xeon)."]}